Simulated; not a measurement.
{"step": "Ti(CH3)2(Cp)* → Ti(CH3)2* + (Cp)*", "abbreviations": {"Cp": "cyclopentadienyl, C5H5"}, "face": "TiSi(210)", "about": "Part of a network of reactions for the thermal atomic layer deposition of TiSi on itself. The slab was cut from the crystal at rev-vdW-DF2's lattice (a = 6.520, b = 3.632, c = 4.994 Å), and is 8.2 Å thick, with its lowest 56% of atoms held and Si outermost. In rev-vdW-DF2 it had the lowest surface energy of 38 endings of 9 low-index faces that aren't polar, each in its smallest cell, at chemical potentials midway between those of the film's equilibria with its two neighbouring solids. In rev-vdW-DF2's tests of this slab with Cl, CO and an adatom, a finer k-mesh than the energies' moved an energy of adsorption by up to 0.005 eV (0.3%), a wider cell (where the site was the same) by 0.006 eV (0.4%), and more held layers by 0.03 eV (1.6%), where the percentages are of those energies' mean size.", "method": "Plane-wave PAW DFT in our DFT code. rev-vdW-DF2 made the structures and vibrations, from starts that learned potentials proposed, and r²SCAN+rVV10, optB88-vdW and RPBE are single points on those structures. optB88-vdW is close kin to rev-vdW-DF2, so their agreement shows little, and RPBE has no dispersion, so it binds large fragments too weakly. A star marks what is adsorbed. Each fragment is alone in its cell on a clean face, where a film that grows is crowded and rough. Energies are electronic, with no zero-point energy unless they say so. The slab is Ti32Si32, with its lowest 36 atoms held, in a cell of 0.97 nm² by 25 Å, with a dipole correction. Its k-mesh is 2×2 shifted for structures and 3×3 shifted for energies, which are extrapolated from a Gaussian smearing of 0.2 eV. Each energy had a search for lower electronic states. rev-vdW-DF2's also tested for a magnet, and the other methods have spin only where it found one. Wavenumbers are with the slab held still, so by the reduced mass the stretch of a bond to one of its atoms is too low, by up to about half where that atom is much the lighter. Reactants and products are each at their lowest found, and apart, from runs that aren't among those timed here. Atoms count as bonded within 1.22 times the sum of their covalent radii plus 0.1 Å, and hollows of different stacking aren't told apart.", "search": "The learned potential PET-MAD began 32 scans, and refined the lowest, which it also tried at 24 other places. Another learned potential climbed from 32 copies of the lowest tops. DFT tried 1 of the lowest paths, and a lower one may exist. Moves between sites and conformers are taken to be faster than the step. One calculator jumped between all these structures, which is the likely cause of any warning on its trajectory's energy.", "known_errors": ["Against 15 barriers of small molecules on Ru, Rh, Ir and NiAl, derived from measurements (three are those of functionals that match molecular beams, one of them RPBE), the mean absolute error was 0.41 eV (46% of the mean size) in rev-vdW-DF2, 0.50 (55%) in r²SCAN+rVV10, 0.35 (39%) in optB88-vdW and 0.16 (18%) in RPBE. On average rev-vdW-DF2 put the 7 from the gas 0.56 eV (77%) too low, the 5 splittings on the surface 0.29 eV (31%) too low and the 3 recombinations 0.28 eV (22%) too high. In rev-vdW-DF2, 29 differences between them of over 0.2 eV (0.87 on average) were 58% off, and 86% had the right sign. So rev-vdW-DF2 missed our pass mark (0.2 eV and 25%, with differences under 50% off and 85% right in sign). RPBE met it. Trends between faces are barely tested. No measured case had a halogen, a precursor or a large ligand, or was on Mo or a silicide.", "In all 26 whole reactions that were checked against tabulated enthalpies (of metal halides, carbonyls and RuO₄), all four methods put the way from the gaseous precursor to the film too far uphill, by a mean 1.6 to 1.9 eV a molecule (47% to 57% of the mean size). Their spread doesn't show this error, and how it's shared among the steps is unknown.", "A random 162 steps were searched again on PET-MAD alone, about three times as hard and from another seed. In rev-vdW-DF2 its top was over 0.1 eV lower (about 14% of a typical barrier) in 24, and that much higher in 11. Only 10 of the lower ones were converged saddles that lead to the products, and those were at most 0.5 eV lower.", "As a test of the program alone, VASP made r²SCAN+rVV10 single points on the same structures for 1099 steps of smaller fragments without spin. Its barriers differed from our DFT code's by a mean 0.004 eV (0.6% of their mean size), and by at most 0.03."], "outcome": "The top is a saddle that was converged on DFT's forces, with a negative curvature along its mode. DFT relaxations from its two sides gave the structures before and after it. Those could stop at 0.05 eV/Å, so either may be a shelf and no true minimum. It's the highest point of a path of several stages, not all of which DFT followed. The reactants are still whole on both sides of this saddle, so it only changes how they're bound. ", "top_above_the_reactants_eV": {"rev-vdW-DF2": 1.29, "r²SCAN+rVV10": 1.36, "optB88-vdW": 1.2, "RPBE": 1.17, "range": "0.19 eV, 15% of their mean size (0.16 eV without RPBE)"}, "reaction_energy_eV": {"rev-vdW-DF2": 0.46, "r²SCAN+rVV10": 0.61, "optB88-vdW": 0.45, "RPBE": 0.33, "range": "0.28 eV, 61% of their mean size (0.16 eV without RPBE)", "signs": "agree"}, "rates": {"about": "By transition-state theory, at kT/h over the highest in free energy of the top and the two sides, with no tunnelling, diffusion or count of equivalent paths. Where two fragments meet, a constant is per site, and is to be multiplied by both coverages. The adsorbate's atoms vibrate harmonically on a rigid slab, with imaginary modes and those under 50 cm⁻¹ raised to that, which understates the entropy of what is loosely bound.", "°C": [200, 300, 400], "forward": {"rev-vdW-DF2_zero_point_change_to_the_top_eV": -0.1, "rev-vdW-DF2_prefactor_over_the_top_at_300_°C_per_s": "7.2e+13", "log10_rate_constant_per_s": {"rev-vdW-DF2": [1.0, 3.4, 5.0], "r²SCAN+rVV10": [0.3, 2.8, 4.5], "optB88-vdW": [2.0, 4.1, 5.7], "RPBE": [2.3, 4.4, 5.9], "range": [2.0, 1.6, 1.4], "range_without_RPBE": [1.7, 1.3, 1.2]}}, "backward": {"rev-vdW-DF2_zero_point_change_to_the_top_eV": -0.04, "rev-vdW-DF2_prefactor_over_the_top_at_300_°C_per_s": "1.1e+13", "log10_rate_constant_per_s": {"rev-vdW-DF2": [4.5, 6.1, 7.1], "r²SCAN+rVV10": [5.4, 6.8, 7.8], "optB88-vdW": [5.4, 6.8, 7.8], "RPBE": [4.5, 6.0, 7.1], "range": [0.9, 0.8, 0.7], "range_without_RPBE": [0.9, 0.7, 0.7]}}}, "in_rev-vdW-DF2": {"apart": {"Ti(CH3)2(Cp)*": "Ti to 2 Si and 3 Ti; C to 1 Ti (×2); H to 1 Ti (×2)", "Ti(CH3)2*": "Ti to 2 Si and 3 Ti; C to 1 Ti (×2)", "(Cp)*": "C to 1 Ti (×5)"}, "along_the_path": {"before": {"eV_against_the_top_on_the_structures_mesh": -1.29, "parting_Ti1–C14_Å": 2.4, "bonded": "Ti to 2 Si and 3 Ti; C to 1 Ti (×2); H to 1 Ti (×2)"}, "top": {"eV_against_the_top_on_the_structures_mesh": 0.0, "parting_Ti1–C14_Å": 2.27, "bonded": "Ti to 2 Si and 3 Ti; C to 1 Ti (×3); H to 1 Ti"}, "after": {"eV_against_the_top_on_the_structures_mesh": -0.18, "parting_Ti1–C14_Å": 2.42, "bonded": "Ti to 2 Si and 3 Ti; C to 1 Ti (×6); H to 1 Ti"}}, "at_the_top": {"bonds_to_the_slab_Å": {"Ti1–Si(s)": [2.53, 2.65], "Ti1–Ti(s)": [3.05, 3.12, 3.33], "C2–Ti(s)": [2.37], "H4–Ti(s)": [2.15], "C10–Ti(s)": [2.49], "C18–Ti(s)": [2.44]}, "own_bonds_Å": {"Ti1–C2": 2.16, "Ti1–C6": 2.13, "C10–C12": 1.41, "Ti1–C14": 2.27, "C12–C14": 1.44, "C14–C16": 1.44, "C10–C18": 1.43, "C16–C18": 1.41}, "bader_charge_e": -0.17, "bader_charges_e": {"Ti1": 1.5, "C2": -0.57, "C6": -0.46, "C10": -0.15, "C12": -0.11, "C14": -0.3, "C16": -0.11, "C18": -0.15}, "work_function_eV": {"clean": 4.59, "with_it": 3.83}, "d_band_centre_of_the_bonded_atoms_when_clean_eV": 1.03, "largest_move_of_a_slab_atom_Å": 0.58, "wavenumbers_cm-1": "22i 71 74 87 99 124 141 153 160 179 210 232 278 303 325 369 408 459 506 515 563 580 590 691 743 768 811 819 855 869 968 986 1046 1052 1093 1101 1185 1231 1306 1310 1352 1358 1366 1383 1398 1412 2741 2859 2880 2951 2958 2973 2989 3121 3131 3140 3144", "structure_Å": "Ti1 0.00 0.00 1.62; C2 0.09 2.10 2.10; H3 1.01 1.99 2.72; H4 0.12 3.17 1.76; H5 -0.80 2.04 2.77; C6 -1.81 -0.48 2.63; H7 -2.72 -0.01 2.22; H8 -1.66 -0.06 3.65; H9 -1.99 -1.56 2.73; C10 2.23 -3.20 2.32; H11 2.24 -4.27 2.17; C12 1.11 -2.44 2.69; H13 0.11 -2.84 2.86; C14 1.52 -1.07 2.91; H15 1.06 -0.42 3.68; C16 2.93 -1.03 2.62; H17 3.56 -0.15 2.72; C18 3.37 -2.33 2.31; H19 4.40 -2.63 2.17; Si(s) 0.64 0.05 -0.83; Ti(s) -1.96 0.08 -0.81; Ti(s) 0.03 2.42 -0.25; Ti(s) 2.27 -1.96 0.16; Si(s) -0.39 -2.00 -0.07"}}, "run_times": ["a search for a fragment's poses with the learned potential PET-MAD (83 atoms): 678 s on 16 vCPUs (Intel Xeon).", "a search for a step's saddles with the learned potential PET-MAD (83 atoms): 2,704 s on 16 vCPUs (Intel Xeon).", "rev-vdW-DF2 search for a saddle and its ends in our DFT code, with the learned potential PET-MAD choosing the steps, 2 runs (83 atoms): 521 to 9,412 s each on 16 vCPUs (AMD EPYC, Intel Xeon).", "rev-vdW-DF2 relaxation of a slab in our DFT code (64 atoms): 52 s on 16 vCPUs (Intel Xeon).", "rev-vdW-DF2 single point on a slab in our DFT code, with a search for lower electronic states, 3 runs (64 to 83 atoms): 60 to 227 s each on 16 vCPUs (AMD EPYC, Intel Xeon).", "r²SCAN+rVV10 single point on a slab in our DFT code, with a search for lower electronic states, 2 runs (64 to 83 atoms): 151 to 346 s each on 16 vCPUs (Intel Xeon).", "optB88-vdW single point on a slab in our DFT code, with a search for lower electronic states, 2 runs (64 to 83 atoms): 59 to 72 s each on 16 vCPUs (Intel Xeon).", "RPBE single point on a slab in our DFT code, with a search for lower electronic states, 2 runs (64 to 83 atoms): 21 to 32 s each on 16 vCPUs (AMD EPYC, Intel Xeon).", "searches for saddles and their ends with a learned potential, and not DFT (83 atoms): 39 s on one shared H100.", "rev-vdW-DF2 force constants of an adsorbate by finite differences in our DFT code, 4 runs (83 atoms): 624 to 929 s each on 16 vCPUs (AMD EPYC, Intel Xeon)."]}